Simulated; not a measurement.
{"formula": "ZnBr2", "space_group": "I4_1/acd", "property": "point defect", "of": {"defect": "interstitial Zn"}, "method": {"name": "DD-RSH-CAM supercell at one k-point, with the atoms held where r²SCAN+rVV10 left them after a search in PBEsol, and corrected for its size", "program": "VASP 6.6.1, with our DFT code for the band gap and the permittivities, and pydefect 0.10.1 for the correction"}, "notes": ["Charges from +2 to 0 were calculated, in a supercell of 48 atoms whose images lie 11.2 Å apart. There, at one mean-value k-point, away from Γ, VASP relaxed nine defect structures with PBEsol, and then, with r²SCAN+rVV10, the best at each charge that the defect held. A relaxation stops, often at its first step in the second functional, once it is predicted to gain under 4 meV more in the first or 8 meV in the second, and that gain is counted. One that runs out of steps may have up to 50 meV left. The size correction (after Kumagai and Oba) uses a static permittivity of 4.9 to 5.4 by axis.", "Each charge's spin was chosen at a k-point that splits degenerate levels, and in PBEsol unless another came close there, so a higher one may be the true one. Only its likeliest places were calculated, so a lower one may have been missed. Only the nearest neighbours are listed, so longer bonds may be left out.", "The remaining notes are on the crystal's structure and ground state.", "The gap of a halide in r²SCAN+rVV10 is typically 25 to 35% too narrow, by our tests."], "caution": "Some of these results are doubtful; see the notes after them.", "values": {"host_band_gap_eV": 6.15, "stable_charges": [2, 1, 0], "further_charges_may_be_stable": true, "transition_levels": [{"charges": "+2/+1", "above_valence_band_eV": 3.57, "below_conduction_band_eV": 2.58}, {"charges": "+1/0", "above_valence_band_eV": 3.81, "below_conduction_band_eV": 2.35}]}, "structure": {"origin_choice": 2, "cell": {"a": 11.204, "c": 21.837}, "sites": [["Zn", "32g", 0.1159, 0.1244, 0.3128], ["Br", "16d", 0, 0.25, 0.0042], ["Br", "16e", 0.2429, 0, 0.25], ["Br", "32g", 0.0082, -0.0015, 0.8755]], "relaxed_in": "r²SCAN+rVV10", "starting_structure": "a measured one from the Crystallography Open Database"}, "ground_state": {"method": "r²SCAN+rVV10", "program": "our DFT code", "energy_above_hull_meV_per_atom": 0, "magnetic_order": "none"}, "notes_on_the_results": {"notes": ["VASP then ran DD-RSH-CAM on three of the defect's structures and on the perfect cell, with the atoms held. Those are the states that were stable in r²SCAN or might become so, and the hybrid hasn't tested any other charge. The valence-band top is the perfect cell's highest level, moved by r²SCAN's step from its k-point to the true top, and the gap of 6.2 eV is DD-RSH-CAM's by our DFT code. DD-RSH-CAM's share of exact exchange falls from 100% at short range to 29% at long range, which is the inverse of the crystal's electronic permittivity, and is half way between at 0.4 Å.", "As the Fermi level rises through the gap, the defect's charge goes from +2 to +1, then 0. (+2/+1) lies 3.57 eV above the valence-band top and 2.58 eV below the conduction-band bottom. (+1/0) lies 3.81 eV above the valence-band top and 2.35 eV below the conduction-band bottom. No negative state was found to be stable in the gap.", "Counting from the valence-band top, the study from r²SCAN+rVV10's energies, in HSE06's gap of 4.5 eV, has (+2/+1) at 2.37 eV; (+1/0) at 2.60 eV. That puts (+2/+1) 2.14 eV and (+1/0) 1.91 eV below HSE06's conduction-band bottom.", "At a charge of +2, it has 5 Br at 2.39 to 2.73 Å. At a charge of +1, with one unpaired electron and 52% of the atoms' spin on one Zn, it has 5 Br at 2.48 to 2.95 Å and 2 Zn at 2.80 to 2.93 Å. At a charge of 0, it has 2 Zn at 2.46 to 2.59 Å and 2 Br at 2.55 to 2.97 Å.", "No run was made at a negative charge, since the search stops where PBEsol shows no level of the defect's own for more electrons, so such a state isn't ruled out.", "Another form of this crystal is 1 meV per atom lower, so this one may be unstable to a distortion that this supercell can't hold."], "on_the_method": {"known_error": "This sort of defect wasn't checked systematically, but donors' levels deeper than 0.1 eV were 0.4 eV from measured ones on average, and anion vacancies' 0.2 eV."}}, "run_times": {"this_property": ["Our DFT code, r²SCAN DFPT permittivity and Born charges with their ground state (48 atoms, 2×2×2 k-mesh, further k-points of its own for the field's response): 49 s on 16 vCPUs (AMD EPYC).", "Our DFT code, RPA@r²SCAN dielectric matrix at one q-point with its ground state (48 atoms, 1 k-point, 5,718 empty bands, 100 eV screening cutoff): 32 min on 16 vCPUs (Intel Xeon).", "Our DFT code, DD-RSH-CAM single point (48 atoms, 9 k-points): 6.7 min on 32 vCPUs (Intel Xeon).", "Our DFT code, r²SCAN single point (48 atoms, 2×2×2 k-mesh): 24 s on 4 vCPUs (AMD EPYC).", "Our DFT code, r²SCAN single point (48 atoms, 32 k-points): 14 s on 16 vCPUs (AMD EPYC).", "Our DFT code, r²SCAN single point with band energies, 3 runs (48 atoms): from 7 s (2×2×2 k-mesh, bands at 3 k-points) to 24 s (2×2×2 k-mesh, bands at 20 k-points) on 16 vCPUs (AMD EPYC), summing to 40 s.", "Our DFT code, HSE06 single point (48 atoms, 9 k-points): 2.9 min on 32 vCPUs (Intel Xeon).", "Our DFT code, r²SCAN DFPT Γ-point phonons, permittivity and Born charges with their ground state (48 atoms, 2×2×2 k-mesh, further k-points of its own for the field's response): 82 s on 16 vCPUs (AMD EPYC).", "pydefect, finite-size charge corrections, 10 runs: 2 to 3 s each on 4 vCPUs, summing to 21 s.", "Its runs, timed or not, include those on the perfect crystal, and the semilocal search for the defect's structures."]}}